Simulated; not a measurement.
{"material": "amorphous Al₀.₅Ti₀.₅O₁.₅N₀.₁₇ on monolayer WSe₂", "family": "amorphous insulators on monolayer channels", "design": {"channel": "WSe2", "host": "Al", "guest": "Ti", "share": 0.5, "nitrogen": 0.1}, "what": "one periodic stack of amorphous Al₀.₅Ti₀.₅O₁.₅N₀.₁₇ and monolayer WSe₂, with two interfaces", "formula": "Al25Ti25W12H8N9O78Se24", "method": "A stack is periodic, with one perfect trigonal prismatic sheet of 12 formula units between the two faces of a film of the insulator. The film was melted and quenched alone by the learned potential PET-MAD, with every mass set to 25 u, and four hydrogens on each face, which extra anions balance (two H₂O in an oxide). Restraints kept it within 21 Å, the anions apart, and each hydrogen on an anion near its face. That potential, with D3's dispersion, laid the sheet on the film and set the stack's height. Then r²SCAN+rVV10 relaxed its atoms for up to about eight steps at Γ, and r²SCAN at one other k-point lined up the sheet and the film's middle by the potentials at their atoms. The insulator's edges are medians over 6 cells of the glass alone, which PET-MAD quenched and r²SCAN relaxed. They are from PBE0 with 1/ε∞ of exact exchange, in one snapshot of PET-MAD's zero-point and 300 K vibrations. The sheet is cut from the 2H crystal, as r²SCAN+rVV10 relaxes that. Its edges are the free sheet's in HSE06, each moved as spin–orbit coupling moves r²SCAN's. The code is our DFT code, but for the crystal, the spin–orbit shifts and the glass's ε∞, which are VASP's.", "check_against_measurements": {"summary": "This method failed its check, against 20 barriers for holes by photoemission on MoS₂ and WS₂ of one or more layers. A change of insulator was 1.31 eV off (root mean square), where 0.5 was allowed and predicting no change gives 1.28. The values were 1.0 eV off, and the worst, one each of TiO₂ and ZnO, 2.5 eV. Three changes of channel on silica were 0.95 eV off, against 0.57. Six conduction edges by internal photoemission were from 0.4 eV too low to 1.4 eV too high. These figures are from before hydrogen was tethered to the anions in the melt. The channel's gap, which the barrier for electrons subtracts, is unchecked, as are the density, the permittivity and the bonds.", "properties": {}}, "caveats": ["The barriers rest on the dipoles of the film's faces, which the potential and the assumed amount of hydrogen set, and the standard errors leave that out. The potential feels no long-range field, and nothing keeps a film unpolarised. So a stack's barriers are for the film's middle, between faces whose own can differ by 2 eV. An insulator that is grown on a sheet may meet it quite differently, and its screening of the sheet's gap isn't included.", "A stack has a gap if r²SCAN gives it over 0.3 eV at its one k-point. The others are averaged in, and the mean is unsound if they are the majority.", "By our own rule, a cell is partly crystallised if its cations' strongest Bragg peak is over half a perfect crystal's. Glassy ones have 0.15 to 0.4 of it, and some lie between.", "The hybrid's gaps of these glasses can miss those of real films by about 2 eV either way. Silica's is 9.9 eV against a measured 8.9 (Afanas'ev and Stesmans, 2000).", "The quick quench leaves defects in some films, such as molecules of water, or silicon with under four anions."], "this_stack": {"electron_barrier_ev": 1.118, "hole_barrier_ev": 2.001, "r2scan_gap_at_one_k_point_ev": 2.196}, "mean_of_all_stacks": {"electron_barrier_ev": 0.276, "hole_barrier_ev": 2.832, "percent_with_a_gap": 100.0}, "partly_crystallised": false, "strongest_bragg_peak_of_the_cations": 0.256, "closest_pair_across_without_hydrogen": {"atoms": "Se–O", "angstrom": 3.05}, "hydrogens_on_no_anion": 0, "oxygens_with_two_or_more_hydrogens": 0, "quench_ps": 14.7, "structure_from_learned_potential": {"lattice_angstrom": [[11.424, 0.0, 0.0], [-5.712, 9.894, 0.0], [0.0, 0.0, 26.354]], "sites_fractional": [["W", 0.1567, 0.6421, 0.0624], ["Se", 0.8239, 0.3089, 0.9996], ["Se", 0.8245, 0.3098, 0.1258], ["W", 0.3241, 0.976, 0.0633], ["Se", 0.9901, 0.6425, 0.9995], ["Se", 0.9907, 0.6423, 0.1255], ["W", 0.1563, 0.1417, 0.0642], ["Se", 0.8235, 0.809, 0.9997], ["Se", 0.8241, 0.8091, 0.1263], ["W", 0.3248, 0.4758, 0.0632], ["Se", 0.9915, 0.1422, 0.0001], ["Se", 0.9896, 0.1427, 0.1265], ["W", 0.4924, 0.8093, 0.0626], ["Se", 0.158, 0.4754, 0.9998], ["Se", 0.1573, 0.4756, 0.1253], ["W", 0.4916, 0.309, 0.0641], ["Se", 0.157, 0.9766, 0.0008], ["Se", 0.1567, 0.9743, 0.1265], ["W", 0.6574, 0.6426, 0.0631], ["Se", 0.3241, 0.3067, 0.0019], ["Se", 0.3241, 0.3096, 0.1269], ["W", 0.8241, 0.9756, 0.0631], ["Se", 0.4909, 0.6416, 0.9997], ["Se", 0.4908, 0.6427, 0.1261], ["W", 0.6582, 0.142, 0.063], ["Se", 0.3244, 0.8096, 0.9997], ["Se", 0.3247, 0.8088, 0.1251], ["W", 0.8238, 0.4759, 0.0627], ["Se", 0.491, 0.1425, 0.0007], ["Se", 0.4914, 0.1416, 0.1265], ["W", 0.9898, 0.8087, 0.063], ["Se", 0.656, 0.4748, 0.0001], ["Se", 0.6585, 0.4769, 0.1265], ["W", 0.9904, 0.3086, 0.0627], ["Se", 0.6588, 0.9761, 0.9996], ["Se", 0.6577, 0.9755, 0.1262], ["Al", 0.6068, 0.9068, 0.5907], ["Ti", 0.2519, 0.788, 0.6798], ["Al", 0.3796, 0.6627, 0.3948], ["O", 0.6332, 0.2031, 0.5511], ["Al", 0.51, 0.6843, 0.2922], ["Ti", 0.5847, 0.9506, 0.4152], ["Ti", 0.8066, 0.2027, 0.5545], ["Ti", 0.0256, 0.4937, 0.3805], ["N", 0.855, 0.2675, 0.6173], ["O", 0.5792, 0.4814, 0.5899], ["O", 0.953, 0.7089, 0.805], ["N", 0.0114, 0.5104, 0.311], ["Ti", 0.6712, 0.4551, 0.4179], ["Al", 0.1165, 0.8202, 0.8382], ["Ti", 0.0921, 0.3843, 0.7571], ["O", 0.4313, 0.365, 0.4347], ["O", 0.1626, 0.699, 0.8193], ["O", 0.4424, 0.1332, 0.8078], ["O", 0.746, 0.1403, 0.8099], ["Ti", 0.7057, 0.6751, 0.5903], ["O", 0.3499, 0.6059, 0.2703], ["Al", 0.7214, 0.7525, 0.3508], ["O", 0.3909, 0.3187, 0.6468], ["O", 0.1033, 0.7549, 0.3925], ["N", 0.9436, 0.9677, 0.7949], ["O", 0.6128, 0.0825, 0.4575], ["O", 0.3344, 0.4205, 0.9014], ["O", 0.6408, 0.3038, 0.646], ["O", 0.5411, 0.0327, 0.8872], ["N", 0.8351, 0.5332, 0.7237], ["O", 0.3998, 0.8284, 0.4018], ["Al", 0.3172, 0.714, 0.8], ["Al", 0.3991, 0.4167, 0.5878], ["O", 0.4188, 0.142, 0.4861], ["N", 0.556, 0.6988, 0.7264], ["Al", 0.799, 0.9659, 0.4911], ["O", 0.0114, 0.6399, 0.5313], ["O", 0.715, 0.0218, 0.3689], ["O", 0.9266, 0.543, 0.6307], ["Ti", 0.6259, 0.2364, 0.4823], ["Ti", 0.8442, 0.372, 0.6741], ["O", 0.6577, 0.6991, 0.528], ["O", 0.5548, 0.4101, 0.7287], ["O", 0.1405, 0.6261, 0.2243], ["O", 0.9965, 0.2812, 0.54], ["Ti", 0.0006, 0.3117, 0.4686], ["Al", 0.509, 0.307, 0.8227], ["O", 0.6992, 0.6057, 0.3833], ["O", 0.43, 0.8974, 0.7984], ["O", 0.143, 0.274, 0.6287], ["O", 0.2566, 0.9319, 0.8851], ["O", 0.0086, 0.1226, 0.349], ["Al", 0.3498, 0.4739, 0.8384], ["Ti", 0.3737, 0.1699, 0.42], ["O", 0.2758, 0.6616, 0.736], ["O", 0.4273, 0.6566, 0.8257], ["N", 0.8979, 0.8497, 0.3743], ["O", 0.6346, 0.8554, 0.4612], ["O", 0.1611, 0.9622, 0.3265], ["O", 0.1618, 0.54, 0.5879], ["Al", 0.8752, 0.8025, 0.8242], ["O", 0.987, 0.8342, 0.88], ["O", 0.8271, 0.3156, 0.4921], ["O", 0.887, 0.1137, 0.4522], ["Ti", 0.2011, 0.6224, 0.2886], ["O", 0.7687, 0.9674, 0.7204], ["O", 0.0784, 0.7195, 0.7128], ["O", 0.0526, 0.4971, 0.4593], ["O", 0.7096, 0.678, 0.8066], ["O", 0.3878, 0.1047, 0.596], ["O", 0.1538, 0.953, 0.5352], ["O", 0.1871, 0.9422, 0.7878], ["O", 0.9031, 0.7016, 0.4694], ["O", 0.7096, 0.6186, 0.6659], ["N", 0.6804, 0.7359, 0.2826], ["O", 0.4099, 0.6005, 0.4514], ["Ti", 0.7266, 0.8147, 0.6914], ["Al", 0.0686, 0.6285, 0.5903], ["O", 0.5786, 0.0154, 0.6248], ["O", 0.9643, 0.4432, 0.7844], ["O", 0.3642, 0.7277, 0.6486], ["O", 0.4704, 0.778, 0.5533], ["Al", 0.5525, 0.1459, 0.6121], ["O", 0.03, 0.4107, 0.6832], ["Ti", 0.9043, 0.5207, 0.4798], ["Ti", 0.3848, 0.6074, 0.697], ["Al", 0.3559, 0.9891, 0.7684], ["O", 0.7562, 0.2581, 0.7229], ["Ti", 0.578, 0.4171, 0.6589], ["O", 0.1636, 0.1246, 0.7154], ["N", 0.8629, 0.5123, 0.406], ["Al", 0.0605, 0.0121, 0.3662], ["N", 0.889, 0.7414, 0.5943], ["Al", 0.3465, 0.6328, 0.5897], ["O", 0.3479, 0.9563, 0.7046], ["O", 0.2627, 0.4187, 0.7177], ["Al", 0.0046, 0.6128, 0.7676], ["O", 0.3823, 0.5284, 0.5394], ["Ti", 0.2654, 0.8761, 0.363], ["Ti", 0.7017, 0.5213, 0.7648], ["O", 0.7419, 0.014, 0.5469], ["O", 0.1707, 0.7816, 0.6209], ["Ti", 0.051, 0.3559, 0.6154], ["Ti", 0.9084, 0.6783, 0.6676], ["Al", 0.423, 0.0768, 0.8744], ["Ti", 0.9767, 0.8148, 0.5307], ["Ti", 0.3046, 0.1119, 0.5423], ["O", 0.2193, 0.5734, 0.3666], ["O", 0.7007, 0.4389, 0.4857], ["Ti", 0.3367, 0.4114, 0.4786], ["O", 0.3204, 0.2872, 0.5385], ["Al", 0.2402, 0.2758, 0.6818], ["O", 0.459, 0.2459, 0.8889], ["O", 0.1696, 0.3346, 0.4576], ["Al", 0.596, 0.9937, 0.8318], ["Ti", 0.9216, 0.7125, 0.4013], ["Ti", 0.0573, 0.9677, 0.7461], ["O", 0.4619, 0.4254, 0.8159], ["O", 0.5307, 0.7121, 0.3583], ["O", 0.9127, 0.9186, 0.5095], ["O", 0.391, 0.0495, 0.3789], ["O", 0.5875, 0.274, 0.4109], ["O", 0.1966, 0.092, 0.4128], ["O", 0.9785, 0.2144, 0.7636], ["O", 0.1942, 0.4371, 0.8133], ["O", 0.9502, 0.3103, 0.3933], ["Al", 0.5887, 0.7317, 0.795], ["Al", 0.8887, 0.1343, 0.3827], ["Al", 0.5184, 0.7024, 0.5026], ["O", 0.3959, 0.5398, 0.6314], ["O", 0.6758, 0.8988, 0.8186], ["O", 0.6876, 0.3776, 0.8093], ["Al", 0.7914, 0.3039, 0.7861], ["O", 0.9145, 0.8363, 0.7013], ["O", 0.2796, 0.8032, 0.305], ["O", 0.6765, 0.8169, 0.6237], ["Al", 0.8357, 0.0494, 0.7804], ["H", 0.2101, 0.6773, 0.1996], ["H", 0.1155, 0.9097, 0.2969], ["H", 0.937, 0.4901, 0.2856], ["H", 0.741, 0.7516, 0.2527], ["H", 0.0151, 0.9091, 0.9025], ["H", 0.2598, 0.4126, 0.9202], ["H", 0.4098, 0.2863, 0.9045], ["H", 0.2626, 0.8826, 0.9141]]}, "structure_after_r2scan": {"lattice_angstrom": [[11.424, 0.0, 0.0], [-5.712, 9.894, 0.0], [0.0, 0.0, 26.354]], "sites_fractional": [["W", 0.1288, 0.6053, 0.062], ["Se", 0.7964, 0.2722, 0.9987], ["Se", 0.7965, 0.2726, 0.1255], ["W", 0.2963, 0.9403, 0.0626], ["Se", 0.9627, 0.606, 0.9986], ["Se", 0.9629, 0.605, 0.1257], ["W", 0.1293, 0.1056, 0.0638], ["Se", 0.7963, 0.7726, 0.9993], ["Se", 0.7964, 0.7724, 0.126], ["W", 0.2972, 0.44, 0.0626], ["Se", 0.964, 0.1058, 0.9994], ["Se", 0.9624, 0.1065, 0.1264], ["W", 0.4659, 0.7733, 0.0619], ["Se", 0.13, 0.4389, 0.999], ["Se", 0.1299, 0.4397, 0.1258], ["W", 0.4635, 0.2726, 0.0631], ["Se", 0.1288, 0.9402, 0.0001], ["Se", 0.1294, 0.938, 0.1266], ["W", 0.6295, 0.6058, 0.0626], ["Se", 0.2955, 0.2706, 0.0005], ["Se", 0.2971, 0.2736, 0.1266], ["W", 0.7966, 0.9396, 0.0627], ["Se", 0.4639, 0.6058, 0.9989], ["Se", 0.4636, 0.6066, 0.1261], ["W", 0.63, 0.1051, 0.0622], ["Se", 0.2971, 0.7733, 0.999], ["Se", 0.2984, 0.7733, 0.1241], ["W", 0.7966, 0.4394, 0.0621], ["Se", 0.4629, 0.1061, 0.9996], ["Se", 0.4639, 0.1057, 0.1261], ["W", 0.9628, 0.7717, 0.0627], ["Se", 0.6292, 0.4391, 0.9992], ["Se", 0.6308, 0.4397, 0.126], ["W", 0.9634, 0.2727, 0.0624], ["Se", 0.6316, 0.9398, 0.9984], ["Se", 0.6302, 0.9393, 0.126], ["Al", 0.613, 0.9166, 0.5906], ["Ti", 0.2577, 0.7958, 0.6809], ["Al", 0.3869, 0.674, 0.3948], ["O", 0.6416, 0.2157, 0.551], ["Al", 0.5166, 0.6901, 0.2917], ["Ti", 0.5926, 0.9617, 0.4157], ["Ti", 0.8127, 0.2121, 0.5544], ["Ti", 0.0343, 0.5026, 0.3802], ["N", 0.8612, 0.2762, 0.6176], ["O", 0.5867, 0.491, 0.5896], ["O", 0.9608, 0.7189, 0.8061], ["N", 0.0185, 0.5155, 0.3111], ["Ti", 0.6859, 0.4661, 0.4161], ["Al", 0.1237, 0.8286, 0.8393], ["Ti", 0.0991, 0.3936, 0.7566], ["O", 0.4324, 0.3711, 0.434], ["O", 0.1682, 0.7058, 0.8198], ["O", 0.4485, 0.1409, 0.8096], ["O", 0.7539, 0.1497, 0.8094], ["Ti", 0.7125, 0.6852, 0.5901], ["O", 0.3566, 0.616, 0.2697], ["Al", 0.7277, 0.762, 0.3509], ["O", 0.3981, 0.328, 0.6463], ["O", 0.1124, 0.7664, 0.3914], ["N", 0.951, 0.9772, 0.7944], ["O", 0.6241, 0.0948, 0.4581], ["O", 0.3332, 0.4226, 0.9011], ["O", 0.6471, 0.3132, 0.6459], ["O", 0.5525, 0.0426, 0.8875], ["N", 0.8384, 0.5447, 0.7247], ["O", 0.4077, 0.8399, 0.4017], ["Al", 0.3233, 0.7211, 0.8006], ["Al", 0.407, 0.4259, 0.5874], ["O", 0.4274, 0.1524, 0.4859], ["N", 0.5638, 0.7081, 0.7262], ["Al", 0.8049, 0.9744, 0.4914], ["O", 0.0161, 0.6466, 0.5325], ["O", 0.7222, 0.0299, 0.369], ["O", 0.9332, 0.5523, 0.6319], ["Ti", 0.6336, 0.2478, 0.4819], ["Ti", 0.8517, 0.3807, 0.6737], ["O", 0.6647, 0.7091, 0.5278], ["O", 0.559, 0.4207, 0.7281], ["O", 0.1365, 0.6315, 0.2262], ["O", 0.0027, 0.2908, 0.5407], ["Ti", 0.0057, 0.3205, 0.469], ["Al", 0.5157, 0.3144, 0.8251], ["O", 0.708, 0.6179, 0.3842], ["O", 0.4358, 0.905, 0.7993], ["O", 0.1473, 0.2791, 0.6289], ["O", 0.2653, 0.9366, 0.886], ["O", 0.018, 0.1342, 0.3502], ["Al", 0.3566, 0.4812, 0.8386], ["Ti", 0.38, 0.1805, 0.4197], ["O", 0.2825, 0.6693, 0.7366], ["O", 0.4342, 0.6642, 0.8259], ["N", 0.9045, 0.8598, 0.3744], ["O", 0.6406, 0.8647, 0.4612], ["O", 0.17, 0.9758, 0.3263], ["O", 0.1682, 0.5487, 0.5884], ["Al", 0.8826, 0.812, 0.8246], ["O", 0.9954, 0.8465, 0.88], ["O", 0.8356, 0.3281, 0.4923], ["O", 0.8928, 0.1224, 0.4528], ["Ti", 0.2094, 0.6326, 0.2885], ["O", 0.7768, 0.978, 0.7195], ["O", 0.0842, 0.7249, 0.714], ["O", 0.061, 0.5071, 0.4597], ["O", 0.7167, 0.6877, 0.8072], ["O", 0.3951, 0.1167, 0.595], ["O", 0.1631, 0.9591, 0.5343], ["O", 0.1936, 0.9507, 0.789], ["O", 0.9177, 0.7145, 0.4686], ["O", 0.7181, 0.6302, 0.6649], ["N", 0.6872, 0.7428, 0.2829], ["O", 0.4149, 0.6104, 0.4515], ["Ti", 0.734, 0.8247, 0.691], ["Al", 0.0747, 0.6365, 0.5914], ["O", 0.5828, 0.0245, 0.6243], ["O", 0.9699, 0.4514, 0.7839], ["O", 0.3694, 0.7353, 0.6492], ["O", 0.4765, 0.787, 0.5536], ["Al", 0.5592, 0.1564, 0.6115], ["O", 0.0366, 0.4191, 0.6829], ["Ti", 0.9147, 0.5318, 0.4801], ["Ti", 0.3909, 0.6155, 0.697], ["Al", 0.362, 0.9975, 0.7698], ["O", 0.7613, 0.2689, 0.723], ["Ti", 0.5871, 0.4288, 0.6585], ["O", 0.1735, 0.135, 0.7163], ["N", 0.8733, 0.5217, 0.4051], ["Al", 0.0686, 0.0225, 0.3669], ["N", 0.8962, 0.752, 0.5944], ["Al", 0.3533, 0.6417, 0.5899], ["O", 0.3523, 0.9642, 0.7058], ["O", 0.269, 0.4269, 0.7172], ["Al", 0.0113, 0.6216, 0.7693], ["O", 0.3896, 0.5382, 0.5394], ["Ti", 0.2749, 0.8884, 0.3626], ["Ti", 0.7035, 0.5286, 0.7655], ["O", 0.7476, 0.023, 0.5468], ["O", 0.1739, 0.7895, 0.6223], ["Ti", 0.0579, 0.3633, 0.615], ["Ti", 0.9165, 0.6889, 0.6684], ["Al", 0.4313, 0.0837, 0.8766], ["Ti", 0.9848, 0.8249, 0.5304], ["Ti", 0.3108, 0.1219, 0.5414], ["O", 0.2265, 0.5838, 0.3666], ["O", 0.7106, 0.4524, 0.4844], ["Ti", 0.3426, 0.4209, 0.4782], ["O", 0.3281, 0.2976, 0.5378], ["Al", 0.248, 0.2847, 0.6814], ["O", 0.465, 0.2521, 0.8907], ["O", 0.1744, 0.3427, 0.4581], ["Al", 0.6038, 0.003, 0.8316], ["Ti", 0.9315, 0.724, 0.4002], ["Ti", 0.0659, 0.9772, 0.7463], ["O", 0.4719, 0.4349, 0.8174], ["O", 0.5356, 0.7188, 0.3578], ["O", 0.9194, 0.928, 0.51], ["O", 0.4007, 0.0623, 0.3782], ["O", 0.5953, 0.2835, 0.411], ["O", 0.202, 0.0963, 0.4146], ["O", 0.9859, 0.2234, 0.763], ["O", 0.2018, 0.4463, 0.8129], ["O", 0.9551, 0.3183, 0.3943], ["Al", 0.5956, 0.7403, 0.7951], ["Al", 0.8955, 0.1427, 0.3834], ["Al", 0.5239, 0.7109, 0.5027], ["O", 0.4027, 0.5487, 0.6313], ["O", 0.6827, 0.908, 0.8175], ["O", 0.6926, 0.385, 0.8095], ["Al", 0.7972, 0.3128, 0.7861], ["O", 0.9247, 0.847, 0.701], ["O", 0.2882, 0.814, 0.3048], ["O", 0.682, 0.8266, 0.6238], ["Al", 0.8427, 0.0582, 0.7799], ["H", 0.2056, 0.6861, 0.2016], ["H", 0.1243, 0.924, 0.2966], ["H", 0.9473, 0.4966, 0.2844], ["H", 0.7475, 0.7571, 0.253], ["H", 0.0238, 0.9207, 0.9033], ["H", 0.2501, 0.4069, 0.9163], ["H", 0.4152, 0.2912, 0.9068], ["H", 0.271, 0.8834, 0.9137]]}, "definitions": "The barrier for holes is the channel's valence edge less the insulator's, and that for electrons is the insulator's conduction edge less the channel's. By our own rule, the glass's valence edge passes over one filled level for every 20 anions, which in oxides usually puts it 0.2 to 0.7 eV under the highest, and with nitrogen can put it further. Its conduction edge passes over up to as many empty levels that are spread over fewer than ten atoms.", "run_times": ["r²SCAN and HSE06 on the channel in our DFT code, 2 runs (3 to 12 atoms): 24 to 45 s each on 16 vCPUs (AMD EPYC, Intel Xeon).", "melt, quench and vibrations of the glass with PET-MAD, 6 runs (112 atoms): 2,227 to 2,305 s each on 4 vCPUs (AMD EPYC).", "r²SCAN relaxation of the glass in our DFT code, 6 runs (112 atoms): 220 to 938 s each on 16 vCPUs (AMD EPYC).", "levels of the glass in our DFT code, once with HSE06 and twice with dielectric-dependent PBE0, 6 runs (112 atoms): 280 to 652 s each on 16 vCPUs (AMD EPYC).", "melt and quench of the film with PET-MAD, 16 runs (145 atoms): 2,297 to 2,906 s each on 4 vCPUs (AMD EPYC, Intel Xeon).", "relaxation of the sheet on the film with PET-MAD and D3, 16 runs (181 atoms): 449 to 1,106 s each on 4 vCPUs (AMD EPYC, Intel Xeon).", "r²SCAN+rVV10 relaxation of the stack in our DFT code, 16 runs (181 atoms): 94 to 203 s each on 16 vCPUs (AMD EPYC, Intel Xeon)."]}